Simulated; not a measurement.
{"formula": "NaLiFeI5", "space_group": "C2/c", "property": "electric field gradients and quadrupole couplings", "method": {"name": "r²SCAN+U+rVV10 (U = 2.5 eV on Fe)", "program": "dft", "known_error": "In our tests on 74 crystals, none a known magnet or with a U, 83 quadrupole couplings lay typically 10% from the measured ones, but small ones can be far off, and in four salts with nearly degenerate d orbitals Fe's Mössbauer splittings were mostly 1.6 to 3 times too large."}, "notes": ["The gradients are for atoms at rest. Vzz is the tensor's principal value of largest size. A coupling is the size of eQVzz/h, for the isotope's tabulated quadrupole moment Q (Stone, IAEA, INDC(NDS)-0833, 2021). A site's number counts its element's sites in the structure's order.", "Spin–orbit coupling is left out, which can move the gradients at and beside I. In our tests it moved some heavy elements' by next to nothing, and Bi's in Bi₂Se₃ by over half.", "The gradients are those of the magnetic state, whose order, uneven filling of the orbitals or slight distortion can give a site a gradient or an asymmetry that the structure's symmetry forbids. Where it makes a site's atoms differ, the largest is given. An NQR line leaves out the hyperfine field of that order, which would split it.", "The remaining notes are on the crystal's structure and ground state.", "In our tests on five chlorides and bromides, the gap in r²SCAN with a U was up to 1.5 eV too narrow.", "r²SCAN+U+rVV10 can choose the wrong magnetic order, or give one to a crystal that really has none."], "caution": "Some of these results are doubtful; see the notes after them.", "values": {"sites": {"Na": {"Vzz_1e21_V_per_m2": -0.93, "asymmetry": 0.63, "isotope": "23Na", "quadrupole_coupling_size_MHz": 2.34, "highest_NQR_line_MHz": 1.24}, "Li": {"Vzz_1e21_V_per_m2": -0.168, "asymmetry": 0.19, "isotope": "7Li", "quadrupole_coupling_size_MHz": 0.162, "highest_NQR_line_MHz": 0.082}, "Fe": {"Vzz_1e21_V_per_m2": -0.28, "asymmetry": 0.94}, "I1": {"Vzz_1e21_V_per_m2": -11.4, "asymmetry": 0.62, "Vzz_axis": "at 86° to its shortest bond (to Li)", "isotope": "127I", "quadrupole_coupling_size_MHz": 189, "highest_NQR_line_MHz": 53.3}, "I2": {"Vzz_1e21_V_per_m2": 30.1, "asymmetry": 0.14, "Vzz_axis": "towards a neighbouring Fe", "isotope": "127I", "quadrupole_coupling_size_MHz": 501, "highest_NQR_line_MHz": 150}, "I3": {"Vzz_1e21_V_per_m2": 32.2, "asymmetry": 0.2, "Vzz_axis": "towards a neighbouring Fe", "isotope": "127I", "quadrupole_coupling_size_MHz": 535, "highest_NQR_line_MHz": 159}}}, "structure": {"cell": {"a": 10.221, "b": 12.325, "c": 10.092, "beta": 112.29}, "sites": [["Na", "4e", 0, 0.3336, 0.25], ["Li", "4a", 0, 0, 0], ["Fe", "4e", 0, 0.6644, 0.25], ["I", "4e", 0, 0.0848, 0.25], ["I", "8f", 0.1351, 0.2192, 0.6352], ["I", "8f", 0.1736, 0.4561, 0.9463]], "relaxed_in": "r²SCAN+U+rVV10 (U = 2.5 eV on Fe)", "starting_structure": "a calculated one from the Alexandria database"}, "ground_state": {"method": "r²SCAN+U+rVV10", "program": "dft", "energy_above_hull_meV_per_atom": 96, "magnetic_order": "antiferromagnetic"}, "notes_on_the_results": {"notes": ["By Löwdin's projections, I1's p orbital along the axis of Vzz holds 1.94 electrons, and the two across it 1.87 each on average; I2's p orbital along the axis of Vzz holds 1.68 electrons, and the two across it 1.89 each on average; I3's p orbital along the axis of Vzz holds 1.66 electrons, and the two across it 1.90 each on average. These counts move charge from anions to cations, so they compare only between sites with like neighbours, and to about 0.03 electron. In our tests such counts followed large changes of a gradient, but not always those of about 10%.", "Where the asymmetry is near 1, Vzz's sign and axis say little."]}, "run_times": {"this_property": ["r²SCAN+U+rVV10 single point with electric field gradients (32 atoms, 48 k-points, spin-polarised): 2.8 min on 16 vCPUs (AMD EPYC).", "r²SCAN+U+rVV10 single point (32 atoms, 48 k-points, spin-polarised): 3.6 min on 16 vCPUs (Intel Xeon).", "Together these used 1.7 vCPU-hours."]}}